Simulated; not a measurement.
{"material": "amorphous Ta₇₈Ti₁₇Si₅ oxide", "family": "optical oxide films and glasses", "design": {"base": "Ta", "second": "Si", "second_percent": 5, "third": "Ti", "third_percent": 17, "fourth": null, "fourth_percent": 0}, "nominal_atomic_percent": {"O": 70.5, "Si": 1.47, "Ta": 23.01, "Ti": 5.01}, "method": "One cell of this glass, which learned potentials quenched from the melt and DFT then relaxed. One cell's values scatter about the glass's. Springs kept the hot anions from pairing. So fast a quench leaves more disorder than a real glass has, and the composition may really crystallise or unmix. VASP then calculated the cells in r²SCAN+rVV10 at one k-point, without spin. A cell counts as relaxed if no force is over 0.15 eV/Å. A learned potential proposes how the ions follow a strain or a field, and directions in which it slides are pinned. That can leave one cell's modulus a fifth too high. The moduli are Voigt's averages, an upper bound. Neighbours are counted within 1.32 times the cation's usual distance to its three nearest anions, and their means are over the cations. The mean bond length averages each kind of bond's median. The formation energy is from the elements' crystals and molecules, whose runs had their own cutoff and k-meshes, with no correction. The electrons' responses are plain r²SCAN's. The spectrum is of independent electrons on a finer mesh, with the empty bands raised by HSE06's shift. Tauc's line is fitted where α is 30,000 to 200,000 per cm, and no gap is given where it ends well below the cells' lowest transitions. The index is at 633 nm, from ε∞ in a finite field, with that spectrum's dispersion.", "check_against_measurements": {"summary": "Against measurements on dense films and bulk glasses of oxides and oxynitrides, this method's mean error, and its root-mean-square error in a change, were: density 1% low and 5% (45 cases); Young's modulus 18% low and 21% (29 cases); index 1% high and 3% (34 cases); dielectric constant κ 3% low and 37% (76 cases); Tauc gap 13% low and 23% (31 cases, and 1 with no value). Over amorphous materials of all sorts, they were 1% high and 2% for 50 bond lengths, and 1% high and 13% for 53 coordination numbers. No formation energy or thermal conductivity was compared.", "properties": {"density": {"bar": "met", "least_change_taken_as_resolved": "12%"}, "Young's modulus": {"bar": "missed, with an error in a change of 21% (23% among films), against a bar of 11% and 64% for predicting no change", "least_change_taken_as_resolved": "26%"}, "refractive index": {"bar": "missed, with an error in a change of 4.1% among films, against a bar of 3.5% and 19% for predicting no change", "least_change_taken_as_resolved": "7%"}, "dielectric constant κ": {"bar": "missed, with an error in a change of 37% (45% among films), against a bar of 15% and 90% for predicting no change", "least_change_taken_as_resolved": "57%"}, "Tauc gap": {"bar": "missed, with an error in a change of 23%, against a bar of 9% and 39% for predicting no change", "least_change_taken_as_resolved": "26%"}, "mean bond length": {"bar": "missed, with an error in a change of 2.7% among films, against a bar of 2% and 22% for predicting no change", "least_change_taken_as_resolved": "4%"}, "mean coordination number": {"bar": "missed, with an error in a change of 13% (15% among films), against a bar of 10% and 69% for predicting no change", "least_change_taken_as_resolved": "17%"}}}, "atoms_in_the_cell": {"O": 72, "Si": 1, "Ta": 24, "Ti": 5}, "density_g_per_cm3": 7.045, "youngs_modulus_gpa": 113.269, "mean_coordination": 5.7, "mean_bond_length_angstrom": 1.94, "formation_energy_ev_per_atom": -3.049, "static_dielectric_constant": 19.829, "refractive_index": 2.156, "tauc_gap_ev": 4.312, "bulk_modulus_gpa": 81.287, "shear_modulus_gpa": 44.673, "electronic_dielectric_constant": 4.443, "hse06_gap_between_levels_at_gamma_ev": 4.317, "failures": [], "structure_from_the_learned_potential": {"cubic_cell_side_angstrom": 11.088, "positions_angstrom": {"O": [[2.305, 5.011, 0.041], [4.906, 4.416, 4.263], [9.539, 2.114, 0.346], [1.348, 10.323, 4.101], [6.487, 9.397, 9.833], [0.476, 4.216, 6.009], [9.932, 4.964, 9.381], [8.294, 1.313, 6.768], [5.893, 5.583, 2.161], [10.588, 8.222, 5.269], [4.082, 7.041, 4.078], [4.075, 3.945, 1.738], [8.024, 3.225, 9.398], [3.433, 1.153, 3.579], [5.856, 2.054, 8.31], [4.163, 9.34, 5.723], [2.085, 11.046, 1.2], [0.631, 3.376, 10.587], [6.272, 4.997, 7.774], [10.788, 0.711, 2.522], [2.873, 1.779, 10.183], [5.605, 2.661, 10.879], [9.998, 8.048, 1.445], [7.366, 0.682, 0.386], [10.035, 5.963, 4.349], [4.138, 4.37, 9.124], [10.264, 10.482, 0.28], [4.445, 5.964, 6.342], [5.935, 3.034, 5.963], [1.767, 6.759, 5.302], [5.643, 8.605, 1.301], [1.741, 0.724, 6.674], [4.727, 6.864, 10.121], [4.313, 1.086, 6.268], [8.448, 0.848, 3.062], [3.2, 7.483, 7.782], [3.148, 3.103, 5.317], [3.53, 10.618, 8.629], [0.813, 1.865, 4.514], [1.831, 6.999, 9.613], [7.834, 3.853, 1.786], [8.484, 8.803, 3.586], [8.006, 9.67, 1.4], [6.351, 5.014, 10.813], [2.029, 5.218, 2.832], [1.81, 3.26, 8.008], [10.629, 8.032, 9.592], [4.702, 0.099, 0.294], [3.548, 9.032, 10.788], [6.185, 0.874, 4.792], [0.372, 6.908, 7.585], [1.414, 8.089, 1.024], [8.556, 10.408, 8.611], [9.365, 6.213, 6.715], [3.935, 6.731, 1.463], [8.268, 6.597, 2.952], [1.536, 2.546, 2.015], [7.612, 4.484, 4.56], [1.905, 9.104, 6.591], [5.809, 2.352, 2.754], [8.187, 8.763, 6.361], [5.784, 7.744, 7.759], [6.925, 6.711, 5.369], [9.7, 3.124, 3.94], [1.372, 9.781, 9.836], [10.484, 4.723, 1.822], [10.376, 1.735, 8.586], [8.183, 7.441, 8.838], [10.953, 9.847, 7.55], [10.152, 0.118, 5.586], [6.189, 10.473, 7.305], [7.706, 7.277, 0.711]], "Si": [[8.47, 8.081, 2.015]], "Ta": [[6.308, 10.126, 0.376], [6.42, 1.127, 6.693], [5.93, 3.638, 1.347], [1.26, 8.433, 8.456], [2.815, 7.381, 0.057], [9.016, 0.446, 1.279], [7.25, 8.919, 8.014], [9.882, 3.069, 9.875], [3.91, 5.486, 2.954], [2.505, 3.528, 9.695], [6.168, 3.614, 9.285], [3.416, 7.577, 5.777], [1.691, 0.746, 2.907], [9.716, 0.246, 7.584], [1.621, 2.624, 6.077], [3.019, 10.908, 10.614], [6.151, 4.986, 5.735], [0.095, 6.026, 5.839], [8.858, 4.66, 3.115], [4.876, 2.195, 4.379], [1.128, 4.226, 1.433], [5.924, 6.766, 0.641], [3.338, 10.721, 6.819], [8.62, 7.493, 4.917]], "Ti": [[4.728, 6.414, 8.281], [0.347, 9.758, 5.562], [9.716, 6.57, 8.558], [10.984, 8.83, 0.178], [9.904, 1.361, 4.034]]}}, "structure_relaxed_by_dft": {"cubic_cell_side_angstrom": 11.074, "positions_angstrom": {"O": [[2.326, 5.045, 0.063], [4.907, 4.424, 4.264], [9.556, 2.108, 0.348], [1.347, 10.301, 4.082], [6.468, 9.374, 9.831], [0.472, 4.214, 6.003], [9.944, 4.968, 9.354], [8.29, 1.291, 6.752], [5.894, 5.571, 2.17], [10.578, 8.186, 5.246], [4.121, 7.054, 4.075], [4.062, 3.94, 1.754], [8.023, 3.223, 9.396], [3.423, 1.158, 3.561], [5.84, 2.063, 8.286], [4.185, 9.337, 5.708], [2.057, 11.032, 1.198], [0.649, 3.413, 10.57], [6.265, 4.992, 7.772], [10.751, 0.695, 2.518], [2.857, 1.773, 10.174], [5.573, 2.653, 10.861], [9.989, 8.039, 1.464], [7.375, 0.676, 0.331], [10.001, 5.941, 4.335], [4.144, 4.384, 9.114], [10.27, 10.467, 0.268], [4.419, 5.954, 6.355], [5.945, 3.029, 5.946], [1.779, 6.749, 5.277], [5.671, 8.595, 1.347], [1.745, 0.71, 6.65], [4.707, 6.864, 10.118], [4.301, 1.12, 6.274], [8.42, 0.854, 3.057], [3.187, 7.505, 7.777], [3.141, 3.114, 5.3], [3.535, 10.599, 8.633], [0.808, 1.856, 4.5], [1.829, 6.969, 9.592], [7.828, 3.844, 1.768], [8.467, 8.817, 3.597], [8.009, 9.673, 1.403], [6.334, 5.01, 10.796], [2.025, 5.224, 2.838], [1.838, 3.245, 7.991], [10.63, 8.011, 9.576], [4.678, 0.099, 0.319], [3.537, 9.006, 10.825], [6.155, 0.851, 4.787], [0.382, 6.902, 7.556], [1.397, 8.04, 1.032], [8.565, 10.372, 8.603], [9.348, 6.246, 6.694], [3.954, 6.742, 1.476], [8.245, 6.603, 2.962], [1.508, 2.55, 2.019], [7.615, 4.493, 4.567], [1.924, 9.099, 6.555], [5.821, 2.354, 2.761], [8.172, 8.764, 6.353], [5.785, 7.707, 7.765], [6.883, 6.72, 5.366], [9.69, 3.117, 3.921], [1.373, 9.755, 9.828], [10.46, 4.75, 1.818], [10.379, 1.733, 8.571], [8.176, 7.446, 8.84], [10.968, 9.815, 7.526], [10.15, 0.088, 5.571], [6.139, 10.457, 7.322], [7.709, 7.267, 0.713]], "Si": [[8.456, 8.086, 2.027]], "Ta": [[6.292, 10.127, 0.388], [6.407, 1.122, 6.682], [5.917, 3.633, 1.346], [1.279, 8.416, 8.426], [2.798, 7.326, 0.062], [9.015, 0.433, 1.27], [7.233, 8.918, 8.006], [9.876, 3.068, 9.858], [3.91, 5.5, 2.957], [2.502, 3.522, 9.691], [6.156, 3.613, 9.282], [3.421, 7.579, 5.763], [1.678, 0.748, 2.898], [9.72, 0.236, 7.566], [1.613, 2.615, 6.067], [3.003, 10.865, 10.597], [6.14, 4.985, 5.737], [0.096, 6.031, 5.81], [8.847, 4.655, 3.106], [4.86, 2.202, 4.376], [1.122, 4.237, 1.433], [5.921, 6.771, 0.647], [3.358, 10.708, 6.813], [8.595, 7.477, 4.911]], "Ti": [[4.707, 6.393, 8.289], [0.355, 9.727, 5.536], [9.711, 6.578, 8.549], [10.97, 8.803, 0.186], [9.866, 1.351, 4.032]]}}, "run_times": ["melt and quench on the learned potential PET-MAD-S 1.6 (with VASP's single points, to correct its pressure), 6 runs (98 to 102 atoms): 4,480 to 5,331 s each on 4 vCPUs (AMD EPYC, Intel Xeon).", "r²SCAN+rVV10 relaxation in VASP, 6 runs (98 to 102 atoms): 539 to 2,917 s each on 16 vCPUs (AMD EPYC, Intel Xeon).", "r²SCAN response to a field in VASP, 4 runs (98 to 102 atoms): 1,662 to 3,393 s each on 16 vCPUs (AMD EPYC, Intel Xeon).", "r²SCAN+rVV10 force constants in VASP, 4 runs (98 to 102 atoms): 557 to 1,284 s each on 16 vCPUs (AMD EPYC, Intel Xeon).", "r²SCAN+rVV10 elastic constants in VASP, 6 runs (98 to 102 atoms): 967 to 2,446 s each on 16 vCPUs (AMD EPYC, Intel Xeon).", "HSE06 levels in VASP, 4 runs (98 to 102 atoms): 180 to 473 s each on 16 vCPUs (AMD EPYC, Intel Xeon).", "r²SCAN optical spectrum in VASP, 4 runs (98 to 102 atoms): 637 to 1,146 s each on 16 vCPUs (AMD EPYC, Intel Xeon)."]}